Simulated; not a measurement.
{"reaction": "Ti(OMe)4 + SiH4 → TiH(OMe)3 + SiH3(OMe)", "what": "Exchange of OMe in tetramethoxotitanium with SiH4, giving the hydride and SiH3–OMe, in the gas", "ligands": {"OMe": "methoxo"}, "about": "Each species is calculated as one uncharged molecule in vacuum, in its lowest form found, whatever its form in a real solid, liquid or vapour. Molecules are chosen to fill series, and some have never been made.", "series": ["Exchange of X in TiX4 with SiH4, giving the hydride and SiH3–X, in the gas", "Exchange of OMe in Ti(OMe)3Z with SiH4, giving the hydride and SiH3–OMe, in the gas", "Exchange of OMe in Ti(OMe)4 with a co-reactant, in the gas"], "method": {"program": "The DFT code, in Gaussian basis sets, with all electrons and scalar relativity (X2C).", "structures": "Shapes, conformers and spins were searched with the learned potential OrbMol-v2. The lowest few of each spin were then relaxed in PBE0-D3(BJ), which also gave the harmonic vibrations. That used x2c-TZVPPall on C and H, and the energies' basis on other atoms.", "energies": "Single points on those structures, each with a search for lower electronic states, in x2c-TZVPPall (quadruple zeta from K on) with added diffuse functions, and with no counterpoise correction. Open shells are unrestricted, and so is a singlet where that lowers it. Each species has the spin that is lowest in ωB97M-V, which is the main method. ωB97M(2) is a double hybrid.", "CCSD(T)": "On restricted Hartree–Fock orbitals, in x2c-TZVPPall, plus MP2's change on going to x2c-QZVPPall with added diffuse functions. Hf to Hg instead have cc-pwCVTZ-PP and cc-pwCVQZ-PP, with core potentials. The valence is correlated, with any shells just under it, and the rest is frozen. It isn't extrapolated to a complete basis.", "thermal_terms": "An ideal gas at 1 bar, of rigid rotors with PBE0-D3(BJ)'s unscaled harmonic vibrations. The entropy of modes under about 100 cm⁻¹ is damped by Grimme's formula. Only one conformer counts, so entropies and free energies of floppy molecules are rough. All the methods share these terms, and the spin–orbit shift.", "charges_and_bond_orders": "Intrinsic charges and spin populations come from the DFT code's own form of intrinsic atomic orbitals, and bond orders are Wiberg–Mayer indices in similar orbitals.", "spin_orbit_coupling": "Only degenerate radicals' first-order lowering is counted, from their PBE0 orbitals, or for a free atom from the DFT code's built-in PBE atom."}, "check_against_measurements": "This reaction counts as unchecked, as the check had too few cases like it. On 30 measured exchange enthalpies (nearly all the mean, per ligand, of replacing all of a centre's halides, methyls or hydrides with HF or water), ωB97M-V is off by a mean of 5 kJ/mol (11%), and passes the marks that were set beforehand.", "check_of_the_search": "Of 139 random reactions that were searched again, with 2.5 times the effort and other random starts, 0 of 263 species and 2 of 32 saddles came out over 4 kJ/mol lower. The largest fall in a barrier was 41 kJ/mol (13%). The reaction enthalpies moved by a mean of 0.1 kJ/mol (0.04%). That leaves out 1 whose repeat hadn't ended.", "products_less_reactants": {"enthalpy_at_298_K_kJ_per_mol": {"ωB97M-V": 55.8, "PBE0-D3(BJ)": 67.2, "r²SCAN-D4": 74.1, "ωB97M(2)": 63.2, "CCSD(T)": 62.0}, "agreement": "The 5 values agree on its sign. They span 18 kJ/mol, or 33% of ωB97M-V's.", "its_parts_kJ_per_mol": {"ωB97M-V electronic energy": 55.8, "spin–orbit shift": 0.0, "PBE0-D3(BJ) zero-point energy": 3.4, "heating to 298 K": -3.4}, "PBE0-D3(BJ)_entropy_at_298_K_J_per_mol_K": 24, "ωB97M-V_Gibbs_energy_at_1_bar_kJ_per_mol": {"298 K": 49, "500 K": 42, "700 K": 34}, "D3(BJ)_dispersion's_part_of_PBE0's_value_kJ_per_mol": 2.9}, "barrier": {"path": "One step, in the reactant's spin, in which one molecule of silane passes a hydrogen to the centre and takes the ligand, through a four-membered ring. No other mechanism was searched, and one may be faster.", "search": "It's the lowest found in 112 tries with the learned potential OrbMol-v2, refined in PBE0-D3(BJ). Only the potential's own saddle, which lies close by, was followed downhill to both sides.", "check_against_measurements": "This kind of step is unchecked, as the check had no such case. A check on 9 measured activation energies (of β-hydride elimination from alkyls of B, Al and Ga, and of the decay of SiH4, Si2H6 and GeH4) missed its marks, as only 5 gave a saddle in PBE0. With ωB97M-V added for such saddles, 9 of the same cases give one, and ωB97M-V is off by a mean of 10 kJ/mol (6.3%), and most on Si2H6, whose saddle lies under its products. Its changes between like molecules are 83% off, and too few are clear for a verdict.", "notes": ["In enthalpy the saddle lies below the separate products, so parting those takes more than this barrier."], "from_the_separate_reactants_to_the_saddle_without_tunnelling": {"enthalpy_at_298_K_kJ_per_mol": {"ωB97M-V": 48.6, "PBE0-D3(BJ)": 44.0, "r²SCAN-D4": 45.5, "ωB97M(2)": 46.5, "CCSD(T)": 42.7}, "agreement": "The 5 values agree on its sign. They span 6 kJ/mol, or 12% of ωB97M-V's.", "its_parts_kJ_per_mol": {"ωB97M-V electronic energy": 43.1, "spin–orbit shift": 0.0, "PBE0-D3(BJ) zero-point energy": 11.4, "heating to 298 K": -6.0}, "PBE0-D3(BJ)_entropy_at_298_K_J_per_mol_K": -166, "ωB97M-V_Gibbs_energy_at_1_bar_kJ_per_mol": {"298 K": 98, "500 K": 131, "700 K": 163}, "D3(BJ)_dispersion's_part_of_PBE0's_value_kJ_per_mol": -18.5}, "saddle_in_PBE0-D3(BJ)": {"imaginary_wavenumber_cm⁻¹": 219, "breaking": [{"bond": "Si–H", "length_Å": 1.62, "order": 0.55}, {"bond": "Ti–O", "length_Å": 1.984, "order": 0.48}], "forming": [{"bond": "Ti–H", "length_Å": 1.943, "order": 0.21}, {"bond": "O–Si", "length_Å": 1.839, "order": 0.45}], "moving_hydrogen's_intrinsic_charge_e": -0.27, "centre's_intrinsic_charge_e": 1.48, "atoms_Å": "Ti 0.000 0.000 0.000; C 0.044 -1.292 -2.819; O 0.700 -0.892 -1.628; H -0.989 -1.551 -2.593; H 0.564 -2.156 -3.236; H 0.067 -0.477 -3.545; C 0.440 -1.638 2.514; O -0.180 -1.085 1.394; H 0.272 -1.007 3.391; H 1.518 -1.741 2.355; H 0.019 -2.627 2.713; C -2.358 1.197 -1.405; O -1.646 0.241 -0.684; H -3.407 1.189 -1.093; H -1.952 2.201 -1.240; H -2.321 0.980 -2.478; C 1.556 2.488 0.846; O 0.564 1.644 0.351; H 2.536 2.004 0.793; H 1.587 3.408 0.255; H 1.347 2.750 1.887; Si 2.449 -1.252 -1.190; H 1.893 -0.428 0.088; H 2.409 -2.327 -2.255; H 3.312 -2.001 -0.204; H 3.263 -0.142 -1.754"}}, "rates": {"method": "Transition-state theory for this one path, with no tunnelling or recrossing, for a free precursor molecule in 100 Pa of the co-reactant. It's capped where the step or its reverse would outrun the collisions of hard spheres 5 Å across. It's the forward rate alone, in the high-pressure limit, so a small molecule at a reactor's pressure can be far slower, and a surface far faster. The rates aren't checked against measurements, and an error of 10 kJ/mol changes one 8-fold at 300 °C. The methods share their entropies, whose error can be tenfold too, and isn't in the spread.", "200 °C": {"log10_of_the_rate_per_s": {"ωB97M-V": -4.0, "PBE0-D3(BJ)": -3.5, "r²SCAN-D4": -3.7, "ωB97M(2)": -3.8, "CCSD(T)": -3.3}, "spread_across_methods_in_powers_of_ten": 0.6, "in_ωB97M-V": {"set_by": "the saddle", "ΔH_kJ_per_mol": 48, "log10_of_the_prefactor_of_exp(−ΔH/RT)_per_s": 1.3}}, "300 °C": {"log10_of_the_rate_per_s": {"ωB97M-V": -2.9, "PBE0-D3(BJ)": -2.5, "r²SCAN-D4": -2.7, "ωB97M(2)": -2.8, "CCSD(T)": -2.4}, "spread_across_methods_in_powers_of_ten": 0.5, "in_ωB97M-V": {"set_by": "the saddle", "ΔH_kJ_per_mol": 49, "log10_of_the_prefactor_of_exp(−ΔH/RT)_per_s": 1.5}}, "400 °C": {"log10_of_the_rate_per_s": {"ωB97M-V": -2.2, "PBE0-D3(BJ)": -1.8, "r²SCAN-D4": -1.9, "ωB97M(2)": -2.0, "CCSD(T)": -1.7}, "spread_across_methods_in_powers_of_ten": 0.5, "in_ωB97M-V": {"set_by": "the saddle", "ΔH_kJ_per_mol": 49, "log10_of_the_prefactor_of_exp(−ΔH/RT)_per_s": 1.6}}}, "species": [{"species": "Ti(OMe)4", "name": "tetramethoxotitanium", "formula": "C4H12O4Ti", "spin": "singlet", "starts_relaxed": {"by the learned potential": 32, "by DFT, until clearly higher": 2}, "in_PBE0-D3(BJ)": {"bonds_to_the_centre": [{"ligand": "OMe", "count": 4, "distances_Å": {"Ti–O": 1.792}, "bond_order": 0.96, "relaxed_force_constant_N_per_m": 346, "ligand's_intrinsic_charge_e": -0.38}], "angles_degrees": {"O–Ti–O": [109, 110]}, "centre's_charge_e": {"intrinsic": 1.51, "Bader": 2.32}, "dipole_moment_D": 0.08, "highest_filled_level_eV": -7.65, "orbital_gap_eV": 7.07, "zero_point_energy_kJ_per_mol": 436.7, "entropy_at_298_K_J_per_mol_K": 522, "strongest_harmonic_infrared_bands_[cm⁻¹,km/mol]": [[644, 595], [1167, 660], [1192, 1171], [3005, 403], [3076, 275]], "atoms_Å": "Ti 0.000 0.000 0.000; C -1.435 -0.094 2.677; O -1.194 -0.239 1.314; H -0.596 0.398 3.181; H -2.335 0.509 2.838; H -1.592 -1.073 3.140; C 0.354 -2.254 -2.008; O 0.362 -1.560 -0.803; H 1.362 -2.606 -2.247; H 0.006 -1.621 -2.831; H -0.305 -3.126 -1.939; C -1.805 1.880 -1.556; O -0.682 1.138 -1.204; H -2.161 1.580 -2.547; H -1.558 2.946 -1.591; H -2.620 1.736 -0.839; C 2.861 0.397 0.924; O 1.514 0.661 0.696; H 3.149 -0.582 0.526; H 3.071 0.407 1.998; H 3.481 1.162 0.447"}}, {"species": "SiH4", "name": "silane", "formula": "H4Si", "smiles": "[SiH4]", "spin": "singlet"}, {"species": "TiH(OMe)3", "name": "hydridotrimethoxotitanium", "formula": "C3H10O3Ti", "spin": "singlet", "starts_relaxed": {"by the learned potential": 32, "by DFT, until clearly higher": 1}, "in_PBE0-D3(BJ)": {"bonds_to_the_centre": [{"ligand": "H", "count": 1, "distances_Å": {"Ti–H": 1.7}, "bond_order": 0.84, "relaxed_force_constant_N_per_m": 171, "ligand's_intrinsic_charge_e": -0.31}, {"ligand": "OMe", "count": 3, "distances_Å": {"Ti–O": 1.771}, "bond_order": 1.03, "relaxed_force_constant_N_per_m": 388, "ligand's_intrinsic_charge_e": -0.34}], "angles_degrees": {"H–Ti–O": [105], "O–Ti–O": [114]}, "centre's_charge_e": {"intrinsic": 1.35, "Bader": 2.19}, "dipole_moment_D": 2.7, "highest_filled_level_eV": -7.74, "orbital_gap_eV": 7.01, "zero_point_energy_kJ_per_mol": 345.5, "entropy_at_298_K_J_per_mol_K": 454, "strongest_harmonic_infrared_bands_[cm⁻¹,km/mol]": [[696, 357], [1208, 1349], [1744, 318], [3015, 270], [3088, 175]], "atoms_Å": "Ti 0.000 0.000 0.000; H -0.875 -1.439 -0.230; C 0.208 0.537 3.047; O -0.182 0.360 1.725; H 0.088 1.584 3.340; H 1.255 0.252 3.191; H -0.414 -0.078 3.703; C -1.522 2.304 -1.411; O -0.788 1.175 -1.065; H -0.889 3.020 -1.943; H -2.351 2.022 -2.066; H -1.933 2.793 -0.522; C 2.817 -0.372 -1.242; O 1.656 -0.406 -0.479; H 2.678 0.231 -2.144; H 3.640 0.053 -0.660; H 3.095 -1.387 -1.541"}}, {"species": "SiH3(OMe)", "name": "methoxysilane", "formula": "CH6OSi", "spin": "singlet", "starts_relaxed": {"by the learned potential": 16, "by DFT, until clearly higher": 1}, "in_PBE0-D3(BJ)": {"bonds_to_the_centre": [{"ligand": "H", "count": 2, "distances_Å": {"Si–H": 1.489}, "bond_order": 0.91, "relaxed_force_constant_N_per_m": 276, "ligand's_intrinsic_charge_e": -0.16}, {"ligand": "H", "count": 1, "distances_Å": {"Si–H": 1.479}, "bond_order": 0.95, "relaxed_force_constant_N_per_m": 291, "ligand's_intrinsic_charge_e": -0.13}, {"ligand": "OMe", "count": 1, "distances_Å": {"Si–O": 1.642}, "bond_order": 0.79, "relaxed_force_constant_N_per_m": 468, "ligand's_intrinsic_charge_e": -0.45}], "angles_degrees": {"H–Si–H": [108, 110], "H–Si–O": [107, 111]}, "centre's_charge_e": {"intrinsic": 0.91, "Bader": 2.86}, "dipole_moment_D": 1.08, "highest_filled_level_eV": -8.21, "orbital_gap_eV": 8.01, "zero_point_energy_kJ_per_mol": 175.9, "entropy_at_298_K_J_per_mol_K": 297, "strongest_harmonic_infrared_bands_[cm⁻¹,km/mol]": [[953, 134], [974, 188], [1150, 164], [2197, 238], [2254, 102]], "atoms_Å": "Si 0.000 0.000 0.000; H -0.521 1.389 -0.130; H 0.545 -0.158 1.377; H 1.055 -0.252 -1.005; C -2.361 -1.144 0.496; O -1.189 -1.097 -0.285; H -2.133 -1.347 1.548; H -2.991 -1.948 0.117; H -2.921 -0.204 0.435"}}], "run_times": ["search over shapes, conformers and spins, with the learned potential OrbMol-v2, 4 runs (5 to 21 atoms): 10 to 110 s each on 4 vCPUs (AMD EPYC).", "PBE0-D3(BJ) relaxations and vibrations, in the DFT code, 2 runs (17 to 21 atoms): 99 to 201 s each on 8 vCPUs (AMD EPYC).", "single points in four functionals, with PBE0's charges and bond orders, in the DFT code, 2 runs (17 to 21 atoms): 61 to 91 s each on 8 vCPUs (AMD EPYC).", "PBE0-D3(BJ) relaxations and vibrations, in the DFT code, 2 runs (5 to 9 atoms): 10 to 14 s each on 4 vCPUs (AMD EPYC).", "single points in four functionals, with PBE0's charges and bond orders, in the DFT code, 2 runs (5 to 9 atoms): 12 to 21 s each on 4 vCPUs (AMD EPYC).", "CCSD(T) in a triple-zeta basis, and MP2 in a quadruple-zeta one, in the DFT code (21 atoms): 356 s on 32 vCPUs (AMD EPYC).", "CCSD(T) in a triple-zeta basis, and MP2 in a quadruple-zeta one, in the DFT code (5 atoms): 5 s on 4 vCPUs (AMD EPYC).", "CCSD(T) in a triple-zeta basis, and MP2 in a quadruple-zeta one, in the DFT code (17 atoms): 211 s on 16 vCPUs (AMD EPYC).", "CCSD(T) in a triple-zeta basis, and MP2 in a quadruple-zeta one, in the DFT code (9 atoms): 10 s on 8 vCPUs (AMD EPYC).", "search for the saddle point, with the learned potential OrbMol-v2, 2 runs (26 atoms): 1,273 to 2,032 s each on 4 vCPUs (AMD EPYC).", "PBE0-D3(BJ) saddle search and vibrations, in the DFT code (26 atoms): 218 s on 16 vCPUs (Intel Xeon).", "single points in four functionals, with PBE0's charges and bond orders, in the DFT code (26 atoms): 193 s on 16 vCPUs (Intel Xeon).", "CCSD(T) in a triple-zeta basis, and MP2 in a quadruple-zeta one, in the DFT code (26 atoms): 45 s on one H100."]}